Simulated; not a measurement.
{"formula": "ZnRu2O6", "space_group": "P321", "property": "phonon spectrum", "method": {"name": "harmonic phonons by finite displacements in r²SCAN", "program": "The DFT code for the forces and phonopy 4.13 for the interpolation, with our own scripts for the force constants and sums", "known_error": "In our tests on crystals that r²SCAN makes magnetic metals, the highest optical frequency at Γ, without any longitudinal shift, was typically 4% from the measured one and at worst 19% (12 crystals), but it gave a stable ferromagnet (hcp Co) a large imaginary mode in two programs."}, "notes": ["The force constants are from frozen waves at 4 distinct wavevectors, on a superlattice that is at least 8 Å across.", "The electrons are smeared by 0.15 eV, which weakens any anomaly that comes from the Fermi surface.", "On a superlattice under 10 Å across the displacements may be off by 5% or more, since it has few of the long waves on which they rest.", "The sums over the modes are given whether or not the crystal survives to each temperature, and leave out anharmonicity, thermal expansion, the electrons' part and the spins' part.", "The forces are those of its calculated ferrimagnetic order at 0 K.", "The k-points can move a metal's low modes far: in our tests a denser mesh raised one by half in one metal, and made a large imaginary one real in another.", "The spectrum is that of this magnetic state, and weak moments that the real metal lacks could hide an instability.", "An instability that the Fermi surface causes between the calculated wavevectors could be missed, as could a weak one to a uniform strain.", "The Debye temperature is that of a Debye spectrum with the same mean frequency, and can lie far from the usual one, which rests on the sound waves.", "The dispersion's lines are in the reciprocal axes of the conventional cell, and run from Γ up to the wave that doubles the primitive cell. A point with * is interpolated, which is least sure for the lowest branches, and can make a real mode imaginary. On a superlattice under 10 Å across, a low mode with * can be off by half or more, as one was in our test of HfVGe.", "The remaining notes are on the crystal's structure and ground state.", "Without a U, r²SCAN can turn an insulating oxide or halide with moments into a metal.", "r²SCAN can give a metal moments that are too large, or that the real one lacks, and can choose the wrong order."], "caution": "Some of these results are doubtful; see the notes after them.", "values": {"has_imaginary_modes": false, "highest_frequency_cm-1": 717, "optical_frequencies_at_gamma_cm-1": [111, 136, 136, 137, 145, 145, 152, 155, 160, 181, 181, 193, 193, 228, 228, 251, 251, 255, 264, 264, 274, 275, 275, 279, 290, 292, 302, 302, 312, 312, 317, 324, 324, 360, 360, 371, 371, 376, 376, 380, 388, 417, 417, 421, 421, 423, 426, 426, 434, 450, 470, 475, 475, 482, 482, 487, 493, 493, 501, 515, 533, 533, 544, 544, 544, 561, 561, 564, 584, 603, 603, 616, 627, 670, 670, 673, 673, 712], "frequencies_at_zone_boundary_cm-1": {"M": [84, 84, 94, 98, 119, 128, 138, 140, 154, 154, 157, 169, 180, 184, 189, 198, 201, 224, 234, 241, 247, 260, 270, 271, 281, 283, 287, 289, 296, 298, 301, 309, 314, 319, 323, 331, 346, 361, 361, 376, 382, 391, 393, 394, 405, 411, 417, 419, 424, 426, 440, 441, 447, 450, 453, 462, 470, 485, 490, 496, 510, 514, 521, 522, 540, 542, 546, 555, 570, 582, 587, 589, 611, 612, 618, 624, 626, 648, 689, 701, 702], "L": [106, 112, 118, 137, 138, 141, 143, 146, 148, 165, 173, 177, 178, 188, 196, 212, 216, 226, 233, 239, 242, 251, 256, 259, 266, 272, 275, 307, 312, 314, 316, 319, 321, 325, 325, 328, 331, 334, 336, 358, 364, 376, 378, 388, 396, 421, 425, 427, 428, 432, 438, 451, 451, 456, 462, 468, 478, 490, 497, 499, 505, 506, 511, 514, 523, 523, 533, 557, 566, 576, 577, 595, 610, 626, 626, 674, 678, 678, 688, 691, 694], "A": [111, 124, 129, 135, 135, 138, 138, 149, 149, 166, 166, 179, 179, 195, 195, 210, 222, 226, 226, 227, 231, 233, 243, 260, 260, 285, 285, 303, 303, 313, 320, 322, 322, 323, 333, 339, 339, 341, 341, 358, 358, 366, 366, 383, 383, 402, 416, 426, 426, 438, 438, 464, 464, 470, 470, 481, 485, 487, 487, 491, 493, 507, 507, 514, 515, 515, 518, 572, 584, 596, 596, 601, 601, 613, 633, 667, 676, 683, 683, 693, 693]}, "dispersion_cm-1": {"(ζ, 0, 0)": {"ζ = 0": [0, 0, 0, 111, 136, 136, 137, 145, 145, 152, 155, 160, 181, 181, 193, 193, 228, 228, 251, 251, 255, 264, 264, 274, 275, 275, 279, 290, 292, 302, 302, 312, 312, 317, 324, 324, 360, 360, 371, 371, 376, 376, 380, 388, 417, 417, 421, 421, 423, 426, 426, 434, 450, 470, 475, 475, 482, 482, 487, 493, 493, 501, 515, 533, 533, 544, 544, 544, 561, 561, 564, 584, 603, 603, 616, 627, 670, 670, 673, 673, 712], "ζ = 1/4*": [43, 53, 82, 112, 119, 127, 132, 142, 149, 155, 157, 163, 176, 180, 204, 211, 214, 224, 233, 245, 250, 262, 267, 274, 277, 279, 284, 289, 295, 301, 302, 309, 312, 319, 322, 328, 355, 358, 363, 373, 380, 386, 388, 391, 409, 412, 420, 421, 423, 428, 434, 442, 448, 452, 463, 465, 480, 486, 490, 494, 500, 508, 517, 529, 533, 543, 550, 552, 562, 574, 575, 585, 600, 606, 617, 624, 654, 656, 684, 687, 710], "ζ = 1/2": [84, 84, 94, 98, 119, 128, 138, 140, 154, 154, 157, 169, 180, 184, 189, 198, 201, 224, 234, 241, 247, 260, 270, 271, 281, 283, 287, 289, 296, 298, 301, 309, 314, 319, 323, 331, 346, 361, 361, 376, 382, 391, 393, 394, 405, 411, 417, 419, 424, 426, 440, 441, 447, 450, 453, 462, 470, 485, 490, 496, 510, 514, 521, 522, 540, 542, 546, 555, 570, 582, 587, 589, 611, 612, 618, 624, 626, 648, 689, 701, 702]}, "(ζ, ζ, 0)": {"ζ = 0": [0, 0, 0, 111, 136, 136, 137, 145, 145, 152, 155, 160, 181, 181, 193, 193, 228, 228, 251, 251, 255, 264, 264, 274, 275, 275, 279, 290, 292, 302, 302, 312, 312, 317, 324, 324, 360, 360, 371, 371, 376, 376, 380, 388, 417, 417, 421, 421, 423, 426, 426, 434, 450, 470, 475, 475, 482, 482, 487, 493, 493, 501, 515, 533, 533, 544, 544, 544, 561, 561, 564, 584, 603, 603, 616, 627, 670, 670, 673, 673, 712], "ζ = 1/3*": [95, 95, 95, 103, 105, 105, 145, 145, 150, 174, 176, 176, 179, 179, 187, 190, 196, 196, 241, 241, 243, 269, 269, 278, 282, 282, 287, 293, 296, 296, 298, 310, 310, 321, 328, 328, 352, 353, 353, 383, 383, 383, 403, 403, 405, 412, 412, 419, 427, 428, 428, 438, 444, 444, 459, 459, 469, 490, 493, 493, 511, 519, 519, 526, 540, 540, 556, 556, 557, 586, 586, 593, 612, 612, 615, 631, 634, 634, 698, 698, 699], "ζ = 1/2": [84, 84, 94, 98, 119, 128, 138, 140, 154, 154, 157, 169, 180, 184, 189, 198, 201, 224, 234, 241, 247, 260, 270, 271, 281, 283, 287, 289, 296, 298, 301, 309, 314, 319, 323, 331, 346, 361, 361, 376, 382, 391, 393, 394, 405, 411, 417, 419, 424, 426, 440, 441, 447, 450, 453, 462, 470, 485, 490, 496, 510, 514, 521, 522, 540, 542, 546, 555, 570, 582, 587, 589, 611, 612, 618, 624, 626, 648, 689, 701, 702]}, "(0, 0, ζ)": {"ζ = 0": [0, 0, 0, 111, 136, 136, 137, 145, 145, 152, 155, 160, 181, 181, 193, 193, 228, 228, 251, 251, 255, 264, 264, 274, 275, 275, 279, 290, 292, 302, 302, 312, 312, 317, 324, 324, 360, 360, 371, 371, 376, 376, 380, 388, 417, 417, 421, 421, 423, 426, 426, 434, 450, 470, 475, 475, 482, 482, 487, 493, 493, 501, 515, 533, 533, 544, 544, 544, 561, 561, 564, 584, 603, 603, 616, 627, 670, 670, 673, 673, 712], "ζ = 1/4*": [77, 99, 112, 116, 121, 134, 137, 144, 148, 151, 164, 170, 184, 187, 190, 194, 213, 229, 239, 246, 251, 255, 262, 264, 264, 275, 289, 291, 300, 304, 309, 312, 315, 317, 338, 348, 354, 355, 361, 365, 368, 376, 379, 382, 387, 394, 413, 432, 433, 439, 451, 457, 460, 460, 466, 476, 476, 483, 488, 494, 494, 498, 512, 523, 524, 524, 530, 545, 571, 578, 580, 582, 596, 607, 630, 633, 673, 681, 682, 688, 717], "ζ = 1/2": [111, 124, 129, 135, 135, 138, 138, 149, 149, 166, 166, 179, 179, 195, 195, 210, 222, 226, 226, 227, 231, 233, 243, 260, 260, 285, 285, 303, 303, 313, 320, 322, 322, 323, 333, 339, 339, 341, 341, 358, 358, 366, 366, 383, 383, 402, 416, 426, 426, 438, 438, 464, 464, 470, 470, 481, 485, 487, 487, 491, 493, 507, 507, 514, 515, 515, 518, 572, 584, 596, 596, 601, 601, 613, 633, 667, 676, 683, 683, 693, 693]}}, "density_of_states": {"bin_width_cm-1": 40, "percent_of_modes": [0, 1, 4, 7, 6, 6, 7, 9, 6, 8, 7, 8, 9, 5, 5, 4, 3, 4]}, "mean_frequency_cm-1": 376, "mean_frequency_by_element_cm-1": {"Zn": 192, "Ru": 249, "O": 450}, "debye_temperature_of_the_mean_frequency_K": 722, "widest_gap_cm-1": 0, "zero_point_energy_meV_per_atom": 70.0, "vibrational_free_energy_meV_per_atom": {"50 K": 70, "100 K": 69, "200 K": 62, "298 K": 49, "600 K": -28, "1000 K": -186}, "vibrational_entropy_J_per_K_mol_atoms": {"50 K": 0.6, "100 K": 3.0, "200 K": 10.0, "298 K": 16.6, "600 K": 31.5, "1000 K": 43.6}, "isochoric_heat_capacity_J_per_K_mol_atoms": {"50 K": 1.6, "100 K": 6.1, "200 K": 14.3, "298 K": 18.7, "600 K": 23.1, "1000 K": 24.2}, "isochoric_specific_heat_at_298_K_J_per_g_K": 0.464, "mean_on_site_force_constant_N_per_m": {"Zn": 170, "Ru": 449, "O": 209}, "rms_displacement_along_one_axis_at_298_K_Å": {"Zn": 0.072, "Ru": 0.05, "O": 0.069}, "rms_displacement_along_one_axis_at_0_K_Å": {"Zn": 0.04, "Ru": 0.029, "O": 0.052}, "rms_displacement_by_axis_at_298_K_Å": {"Zn": {"c": 0.084, "perpendicular to c": 0.064}, "Ru": {"c": 0.05, "perpendicular to c": 0.05}, "O": {"c": 0.07, "perpendicular to c": 0.068}}}, "structure": {"cell": {"a": 8.578, "c": 4.321}, "sites": [["Zn", "1a", 0, 0, 0], ["Zn", "2d", "1/3", "2/3", 0.4996], ["Ru", "3e", 0.654, 0, 0], ["Ru", "3f", 0.3202, 0, 0.5], ["O", "6g", 0.1023, 0.5439, 0.7496], ["O", "6g", 0.1105, 0.8797, 0.7548], ["O", "6g", 0.2155, 0.7805, 0.254]], "relaxed_in": "r²SCAN", "starting_structure": "a calculated one from the Alexandria database"}, "ground_state": {"method": "r²SCAN", "program": "dft", "energy_above_hull_meV_per_atom": 45, "magnetic_order": "ferrimagnetic"}, "notes_on_the_results": {"notes": ["The zone's boundary is listed only where a wave doubles the cell. The softest mode there has 53% of its kinetic energy on Ru, 24% on Zn and 23% on O, and moves the atoms mostly perpendicular to c. Zn moves furthest.", "The spectrum has no gap wider than 6 cm⁻¹.", "It's calculated as a metal, without LO–TO splitting, so if the real crystal has a gap, the top of each band of modes may be too low.", "The remaining notes are on the crystal's structure and ground state.", "The crystal lies 45 meV per atom above another structure of this formula, one built by analogy with a form of MgRu₂O₆, in space group P4_2/mnm.", "Its opposed Ru moments are equal, as in an antiferromagnet, and it counts as ferrimagnetic only because no symmetry relates their sites.", "The ground state leaves out spin–orbit coupling, which is strong on Ru, and can change or remove the moments, and with them the order and any gap."]}, "run_times": {"this_property": ["r²SCAN single point, 129 runs (spin-polarised): from 74 s (27 atoms, 216 k-points) to 4.0 min (54 atoms, 108 k-points) on 16 vCPUs (AMD EPYC), summing to 5.9 h.", "phonopy, phonon spectrum and thermal properties from given force constants (27 atoms): 4 s on 4 vCPUs (AMD EPYC).", "phonopy, phonon density of states from given force constants (27 atoms): 3 s on 4 vCPUs (AMD EPYC).", "phonopy, phonon dispersion from given force constants (27 atoms): 2 s on 4 vCPUs (AMD EPYC).", "Together these used 94 vCPU-hours."]}}